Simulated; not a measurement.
{"formula": "Ca2Zn5Ge", "space_group": "Cmcm", "property": "plasma frequency and Fermi velocity", "method": {"name": "r²SCAN", "program": "The DFT code and BoltzTraP2 26.3.1", "known_error": "In our tests on 28 metals, its plasma frequencies missed the measured ones by 13% in the median and were mostly too high, most of all in the magnets Fe and FeSn, at 1.7 and 2.6 times the measured."}, "notes": ["BoltzTraP2 interpolated the bands from 855 irreducible k-points. The sums over the Fermi surface are at 300 K, without spin–orbit coupling. The plasma frequency is Drude's, unscreened. All electrons are taken to have one mean free path λ, which isn't calculated. Correlations that make electrons heavier are left out."], "structure": {"cell": {"a": 4.382, "b": 15.811, "c": 8.874}, "sites": [["Ca", "4a", 0, 0, 0], ["Ca", "4c", 0, 0.1978, 0.25], ["Zn", "4c", 0, 0.3997, 0.25], ["Zn", "8f", 0, 0.1863, 0.6093], ["Zn", "8f", 0, 0.3486, 0.5198], ["Ge", "4c", 0, 0.5575, 0.25]], "relaxed_in": "r²SCAN", "starting_structure": "a calculated one from the Alexandria database"}, "values": {"plasma_frequency_eV": 3.72, "rms_fermi_velocity_1e5_m_per_s": 4.53, "resistivity_times_mean_free_path_1e-16_ohm_m2": 17.2, "lowest_plasma_frequency_eV": 3.1, "highest_plasma_frequency_eV": 4.19, "resistivity_times_mean_free_path_along_best_axis_1e-16_ohm_m2": 14.8, "resistivity_times_mean_free_path_along_worst_axis_1e-16_ohm_m2": 23.0}, "ground_state": {"method": "r²SCAN", "program": "dft", "energy_above_hull_meV_per_atom": 38, "magnetic_order": "none"}, "notes_on_the_results": {"notes": ["The plasma frequency is 4.19 eV along c, 3.79 along a and 3.10 along b, with a root mean square of 3.72. On their own k-mesh, these sums have 0.50 states per eV and atom at the Fermi level.", "The resistivity times λ is 14.8 × 10⁻¹⁶ Ω m² along c, 15.8 along a and 23.0 along b, with a harmonic mean of 17.2."]}, "run_times": {"this_property": ["r²SCAN single point with band energies, 7 runs (16 atoms, 160 k-points): from 14 s (bands at 64 k-points) to 49 s (bands at 855 k-points) on 16 vCPUs (AMD EPYC), summing to 3.6 min.", "BoltzTraP2, band interpolation and Boltzmann transport, 4 runs (16 atoms, 9 bands): from 3 s (64 irreducible k-points) to 9 s (855 irreducible k-points) on 4 vCPUs (AMD EPYC), summing to 21 s.", "Together these used 59 vCPU-minutes."]}}